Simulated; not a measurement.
{"formula": "La3Ni2Rh2As4", "space_group": "P-3m1", "property": "plasma frequency and Fermi velocity", "method": {"name": "r²SCAN", "program": "The DFT code and BoltzTraP2 26.3.1", "known_error": "In our tests on 28 metals, its plasma frequencies missed the measured ones by 13% in the median and were mostly too high, most of all in the magnets Fe and FeSn, at 1.7 and 2.6 times the measured."}, "notes": ["BoltzTraP2 interpolated the bands from 288 irreducible k-points. The sums over the Fermi surface are at 300 K, without spin–orbit coupling. The plasma frequency is Drude's, unscreened. All electrons are taken to have one mean free path λ, which isn't calculated. Correlations that make electrons heavier are left out."], "values": {"plasma_frequency_eV": 3.28, "rms_fermi_velocity_1e5_m_per_s": 4.25, "resistivity_times_mean_free_path_1e-16_ohm_m2": 20.6, "lowest_plasma_frequency_eV": 0.59, "highest_plasma_frequency_eV": 3.99, "resistivity_times_mean_free_path_along_best_axis_1e-16_ohm_m2": 13.9, "resistivity_times_mean_free_path_along_worst_axis_1e-16_ohm_m2": 479}, "structure": {"cell": {"a": 4.126, "c": 15.255}, "sites": [["La", "1a", 0, 0, 0], ["La", "2c", 0, 0, 0.2729], ["Ni", "2d", "1/3", "2/3", 0.1415], ["Rh", "2d", "1/3", "2/3", 0.5605], ["As", "2d", "1/3", "2/3", 0.4007], ["As", "2d", "1/3", "2/3", 0.8651]], "relaxed_in": "r²SCAN", "starting_structure": "a calculated one from the Alexandria database"}, "ground_state": {"method": "r²SCAN", "program": "dft", "energy_above_hull_meV_per_atom": 59, "magnetic_order": "none"}, "notes_on_the_results": {"notes": ["The plasma frequency is 3.99 eV in the ab plane and 0.59 along c, with a root mean square of 3.28. On their own k-mesh, these sums have 0.47 states per eV and atom at the Fermi level.", "The resistivity times λ is 13.9 × 10⁻¹⁶ Ω m² in the ab plane and 479 along c, with a harmonic mean of 20.6."]}, "run_times": {"this_property": ["r²SCAN single point with band energies (11 atoms, 225 k-points, bands at 42 k-points): 28 s on 4 vCPUs (AMD EPYC).", "r²SCAN single point with band energies, 4 runs (11 atoms, 225 k-points): from 14 s (bands at 122 k-points) to 30 s (bands at 320 k-points) on 16 vCPUs (AMD EPYC), summing to 96 s.", "BoltzTraP2, band interpolation and Boltzmann transport, 3 runs (11 atoms, 9 bands): from 3 s (42 irreducible k-points) to 4 s (288 irreducible k-points) on 4 vCPUs (AMD EPYC), summing to 10 s.", "Together these used 28 vCPU-minutes."]}}